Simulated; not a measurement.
{"formula": "Mn4InSnC2", "space_group": "P-6m2", "property": "magnetic moments under pressure", "method": {"name": "r²SCAN, from cells of slightly less and more volume with the shape and atoms relaxed, at 0 K", "program": "dft", "known_error": "In our tests of r²SCAN on three strongly magnetic metals, the net moment's fall with pressure was within 12% of the measured one in two of them, but three times too small in YFe₂, and in 29 crystals whose d ln m/d ln V was 1 or more, another meta-GGA found no magnetic order in half, and typically differed by a factor of two in the rest."}, "notes": ["r²SCAN can give V, Cr or Mn moments that are too large, or that the real metal lacks, and may then make it far too soft. In one test, on ten metals in which a third or more of the atoms were of those elements and had at least 1 μB, three bulk moduli were 24 to 43% below the measured ones, and the rest within 18%.", "The values leave out spin–orbit coupling.", "The remaining notes are on the crystal's structure and ground state.", "r²SCAN puts grey tin, the reference for Sn, about 0.1 eV per atom too far below white tin, the metal (against the real difference in Mehl et al., arXiv:2010.07168). So a metal's formation energy can be about 0.1 eV too high for each Sn atom, as our fit to measured intermetallics also finds, with a wide scatter. That changes its energy above the hull only where elemental Sn is a competing phase.", "r²SCAN can give a metal moments that are too large, or that the real one lacks, and can choose the wrong order."], "structure": {"cell": {"a": 3.055, "c": 13.087}, "sites": [["Mn", "2g", 0, 0, 0.322], ["Mn", "2h", "1/3", "2/3", 0.1733], ["In", "1a", 0, 0, 0], ["Sn", "1d", "1/3", "2/3", 0.5], ["C", "2i", "2/3", "1/3", 0.2462]], "relaxed_in": "r²SCAN", "starting_structure": "a calculated one from the Open Quantum Materials Database"}, "values": {"log_moment_slope_with_log_volume": 0.92, "hydrostatic_bulk_modulus_GPa": 110}, "ground_state": {"method": "r²SCAN", "program": "dft", "energy_above_hull_meV_per_atom": 95, "magnetic_order": "antiferromagnetic"}, "notes_on_the_results": {"notes": ["With 2% less and more volume (steps of 0.02 in ln V), and the shape and atoms relaxed, in the same magnetic order, the pressure changes by +2.21 and −2.20 GPa, which is a bulk modulus of 110 GPa. Each 1% of volume changes a by 0.30% and c by 0.40%.", "The integral of the spin density's size, which is 1.56 μB per atom, changes by −1.98% when squeezed and by +1.69% when stretched, so d ln m/d ln V is 0.92."]}, "run_times": {"this_property": ["r²SCAN relaxation in a fixed cell, 7 runs (16 atoms, 512 k-points, spin-polarised): from 18 s (1 step) to 57 s (4 steps) on 16 vCPUs (Intel Xeon), summing to 4.5 min."]}}